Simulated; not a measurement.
{"formula": "Ta2PtAl3", "space_group": "R-3m", "property": "orbital make-up of the electronic states", "method": {"name": "r²SCAN, with Löwdin's projections of the states", "program": "our DFT code", "known_error": "In our tests on 61 crystals, our DFT code and VASP agreed within 0.05 eV on a centre and 1 point on a share nine times in ten, but another choice of orbitals often changes a share by 10 to 60% of itself, and typically moves a centre by 0.1 eV, or by 0.3 for an early metal's d and 0.7 for a metal's p."}, "notes": ["Our DFT code projects the states on free atoms' orbitals, made orthogonal by Löwdin's method, and our own script averages over energy, so counts and shares are approximate.", "A shell's centre is the mean energy of the middle 80% of its filled states, over all its element's atoms, and its marks are the means around their 10% and 90% points. Its count includes its share of the bonds, so a formally empty shell has one too.", "Energies are from the Fermi level, and states are counted down to −12 eV, or −17 for Ta 5d and Al 3p. A shell may have gaps between its marks, so its centre is a mean and needn't be a level. Weight in a distant band can pull a mark far out, and the centre too.", "Densities of states are of both spins, and are converged to about 5%, except beside narrow peaks and in dips. Those at the Fermi level are averaged over about 0.1 eV, so beside a steep edge they take in its tail.", "The rest of the states lies in shells that aren't named, such as most elements' outer s, or in no orbital, as between the atoms. Most metals' empty p shells aren't projected on, so their neighbours' counts and shares take in part of that weight.", "These states are calculated without spin–orbit coupling, which would split Pt 5d and Ta 5d."], "caution": "The crystal's structure or ground state is in some doubt; see the notes after the results.", "structure": {"cell": {"a": 5.148, "c": 12.112}, "sites": [["Ta", "6c", 0, 0, 0.3795], ["Pt", "3a", 0, 0, 0], ["Al", "9d", 0.5, 0, 0.5]], "relaxed_in": "r²SCAN", "starting_structure": "a calculated one, made by putting other elements into a structure from the Materials Project or the Crystallography Open Database and relaxing it with the learned potential PET-OMat"}, "values": {"filled_shells": {"Ta 5d": {"electrons_per_atom": 4.1, "centre_eV": -1.94, "lower_mark_eV": -5.5, "upper_mark_eV": -0.4}, "Pt 5d": {"electrons_per_atom": 8.9, "centre_eV": -4.64, "lower_mark_eV": -6.3, "upper_mark_eV": -2.0}, "Al 3p": {"electrons_per_atom": 2.4, "centre_eV": -4.07, "lower_mark_eV": -8.2, "upper_mark_eV": -1.0}}, "states_at_the_fermi_level_per_eV_per_atom": 0.39, "mean_states_per_eV_per_atom_in_ranges_from_the_fermi_level": {"−1.5 to 0 eV": 0.67, "−0.3 to 0 eV": 0.49, "0 to 0.3 eV": 0.36, "0 to 1.5 eV": 0.32}, "shares_at_the_fermi_level_percent": {"Ta 5d": 63, "Al 3p": 18, "Pt 5d": 10, "the rest": 8}, "states_at_the_fermi_level_per_eV_per_atom_of_its_element": {"Ta 5d": 0.75, "Pt 5d": 0.25, "Al 3p": 0.14}}, "ground_state": {"method": "r²SCAN", "program": "our DFT code", "energy_above_hull_meV_per_atom": 25, "magnetic_order": "none"}, "notes_on_the_results": {"notes": ["Within 1.5 eV of the Fermi level the density of states, per eV and atom and averaged over about 0.1 eV, is highest (1.04) at −0.95 eV. It stays above half of that from −2.73 to −0.23 eV, which reaches beyond those 1.5 eV. Within 1.5 eV of the Fermi level it is lowest (0.13) at +0.60 eV.", "The remaining notes are on the crystal's structure and ground state.", "The crystal lies 25 meV per atom above another structure of this formula, one from OQMD in space group P6_3/mmc."]}, "run_times": {"this_property": ["Our DFT code, r²SCAN single point with density of states (6 atoms, 9×9×9 k-mesh, 16×16×16 k-mesh for the density of states): 9 s on 16 vCPUs (AMD EPYC)."]}}